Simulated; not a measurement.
{"formula": "Pd2In2Bi", "space_group": "P4/mbm", "property": "plasma frequency and Fermi velocity", "method": {"name": "r²SCAN", "program": "The DFT code and BoltzTraP2 26.3.1", "known_error": "In our tests on 28 metals, its plasma frequencies missed the measured ones by 13% in the median and were mostly too high, most of all in the magnets Fe and FeSn, at 1.7 and 2.6 times the measured."}, "notes": ["BoltzTraP2 interpolated the bands from 676 irreducible k-points. The sums over the Fermi surface are at 300 K, without spin–orbit coupling. The plasma frequency is Drude's, unscreened. All electrons are taken to have one mean free path λ, which isn't calculated. Correlations that make electrons heavier are left out."], "structure": {"cell": {"a": 7.969, "c": 3.208}, "sites": [["Pd", "4g", 0.146, 0.646, 0], ["In", "4h", 0.3515, 0.8515, 0.5], ["Bi", "2a", 0, 0, 0]], "relaxed_in": "r²SCAN", "starting_structure": "a calculated one from the Alexandria database"}, "values": {"plasma_frequency_eV": 5.95, "rms_fermi_velocity_1e5_m_per_s": 8.9, "resistivity_times_mean_free_path_1e-16_ohm_m2": 13.5, "lowest_plasma_frequency_eV": 5.71, "highest_plasma_frequency_eV": 6.41, "resistivity_times_mean_free_path_along_best_axis_1e-16_ohm_m2": 12.0, "resistivity_times_mean_free_path_along_worst_axis_1e-16_ohm_m2": 14.4}, "ground_state": {"method": "r²SCAN", "program": "dft", "energy_above_hull_meV_per_atom": 124, "magnetic_order": "none"}, "notes_on_the_results": {"notes": ["The plasma frequency is 5.71 eV in the ab plane and 6.41 along c, with a root mean square of 5.95. On their own k-mesh, these sums have 0.35 states per eV and atom at the Fermi level.", "The resistivity times λ is 14.4 × 10⁻¹⁶ Ω m² in the ab plane and 12.0 along c, with a harmonic mean of 13.5."]}, "run_times": {"this_property": ["r²SCAN single point with band energies (10 atoms, 216 k-points, bands at 51 k-points): 20 s on 4 vCPUs (Intel Xeon).", "r²SCAN single point with band energies, 6 runs (10 atoms, 216 k-points): from 15 s (bands at 320 k-points) to 32 s (bands at 676 k-points) on 16 vCPUs, summing to 1.9 min.", "BoltzTraP2, band interpolation and Boltzmann transport, 4 runs (10 atoms): from 20 s (6 bands, 51 irreducible k-points) to 27 s (6 bands, 676 irreducible k-points) on 4 vCPUs (AMD EPYC), summing to 98 s.", "Together these used 39 vCPU-minutes."]}}